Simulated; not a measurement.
{"formula": "Ba3Sr3AuIn2", "space_group": "P-62m", "property": "Bader charges", "method": {"name": "r²SCAN, with Bader's analysis of the density", "program": "our DFT code", "known_error": "In our tests on over 100 crystals, our DFT code's and VASP's mean charges of an element differed by 0.01 e in the median, and by about 0.3 e at most, in perchlorates, where our DFT code's match a calculation with all the electrons."}, "notes": ["A Bader charge is not an oxidation state: in a salt it's usually smaller, and in an alloy it also counts how the atoms share the space.", "Our own script averages the atoms' charges, and gives any maximum of the density on a bond between two like atoms of a non-metal or metalloid to those atoms.", "The values leave out spin–orbit coupling.", "The remaining notes are on the crystal's structure and ground state.", "r²SCAN can give a metal moments that are too large, or that the real one lacks, and can choose the wrong order."], "caution": "Some of these results are doubtful; see the notes after them.", "structure": {"cell": {"a": 9.693, "c": 4.645}, "sites": [["Ba", "3f", 0.4152, 0, 0], ["Sr", "3g", 0.7611, 0, 0.5], ["Au", "1a", 0, 0, 0], ["In", "2d", "1/3", "2/3", 0.5]], "relaxed_in": "r²SCAN", "starting_structure": "a calculated one from the Alexandria database"}, "values": {"mean_charges_e": null}, "ground_state": {"method": "r²SCAN", "program": "our DFT code", "energy_above_hull_meV_per_atom": 67, "magnetic_order": "ferromagnetic", "kind_of_order_is_decided_in_this_method": false}, "notes_on_the_results": {"notes": ["A run for this analysis departs from the ground state's: a moment differs by 1.89 μB. So one of the two isn't converged, or they are in different states. For that reason its figures, which follow, don't count as the crystal's values.", "Bader charges, in e, as each element's mean: Ba +1.02, Sr +1.14, Au −2.44 and In −2.02.", "The atoms' regions have mean volumes, in Å³, of: Ba 36.3, Sr 27.6, Au 59.3 and In 63.5.", "The remaining notes are on the crystal's structure and ground state.", "In its magnetic order, a distortion shifts atoms by up to 0.01 Å, which is averaged out in the structure that is given.", "Spin–orbit coupling takes the ground state's density of states at the Fermi level from 0.52 to 0.62 per eV per atom."]}, "run_times": {"this_property": ["Our DFT code, r²SCAN single point with Bader charges, 2 runs (18 atoms, 150 k-points, spin-polarised): 6.6 to 6.8 min each on 16 vCPUs (AMD EPYC)."]}}